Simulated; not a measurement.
{"formula": "Ti2RuIr", "space_group": "P4/mmm", "property": "Mössbauer parameters", "of": {"nucleus": "193Ir"}, "method": {"name": "r²SCAN", "program": "dft", "known_error": "These runs use's own PAW data, which differ from the ground state's."}, "notes": ["Spin–orbit coupling is left out, which can move the gradients at and beside Ir. In our tests it moved some heavy elements' by next to nothing, and Bi's in Bi₂Se₃ by over half."], "values": {"sites": {"Ir": {"isomer_shift_mm_per_s": 1.55, "quadrupole_splitting_mm_per_s": 1.38, "Vzz_1e21_V_per_m2": 8.97, "asymmetry": 0, "Vzz_axis": "along c"}}}, "structure": {"cell": {"a": 4.287, "c": 3.184}, "sites": [["Ti", "2e", 0, 0.5, 0.5], ["Ru", "1a", 0, 0, 0], ["Ir", "1c", 0.5, 0.5, 0]], "relaxed_in": "r²SCAN", "starting_structure": "a calculated one from the Open Quantum Materials Database"}, "ground_state": {"method": "r²SCAN", "program": "dft", "energy_above_hull_meV_per_atom": 31, "magnetic_order": "none"}, "notes_on_the_results": {"notes": ["The parameters are for atoms at rest. Velocities are for the γ ray of 73 keV. The splitting has the sign of eQVzz, for the ground level's tabulated quadrupole moment Q of +751 mb (Stone, IAEA, INDC(NDS)-0833, 2021).", "By Löwdin's projections in the DFT code, Ir's d orbitals hold 7.99 electrons, and dxy + dx²−y² − (dxz + dyz)/2 − dz² is −0.09, with z along the axis of Vzz. These counts move charge from anions to cations, so they compare only between sites with like neighbours, and to about 0.03 electron. A positive imbalance makes Vzz more positive, but uneven p orbitals, which aren't counted, often outweigh it.", "The isomer shift is against Ir metal, from the density at the nucleus by a straight line that is fitted to the measured shifts of 7 sites. So few sites make the known error itself unsure, and five of them are complex ions, which we calculated in salts of our own choice.", "The remaining notes are on the crystal's structure and ground state.", "The crystal's relaxation began in space group Cmmm with 8 atoms in the primitive cell, and ended within 0.03 Å of the higher symmetry of space group P4/mmm."]}, "run_times": {"this_property": ["r²SCAN single point with electric field gradients (4 atoms, 16,900 k-points): 2.3 min on 4 vCPUs (Intel Xeon).", "r²SCAN single point with electric field gradients on a coarser k-mesh as a check (4 atoms, 6,656 k-points): 62 s on 4 vCPUs (Intel Xeon).", "r²SCAN single point (4 atoms, 3,388 k-points): 22 s on 4 vCPUs (Intel Xeon).", "Together these used 15 vCPU-minutes."]}}